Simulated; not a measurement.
{"material": "amorphous SiO₂/largely crystalline HfO₂ with an oxide layer of 75% Sr and 25% Tc", "family": "dipole layers between amorphous silica and largely crystalline hafnia", "design": {"dopant": "Tc", "codopant": "Sr", "share": 75}, "added_cations_1e14_per_cm2": {"Sr": 5.44, "Tc": 1.81}, "method": "Learned potentials made this structure. NEP89 quenched the two films, and PET-MAD relaxed them, and then, with every mass set to 25 u, melted the middle of the stack at 5000 K, held it at 3200 K for 4.5 ps, cooled it to 1400 K in 9 ps and then to 100 K, and relaxed it. r²SCAN at 500 eV (PAW, Γ point, dipole correction) then relaxed it for up to 12 steps, towards 0.12 eV/Å. Atoms tagged 0 stayed where the potentials put them, and those tagged 2 moved as one body. The undoped stacks' and crystalline oxides' values were calculated beforehand in the DFT code, with the same PAW files. A threshold shift is the vacuum step of a blank, which is the same stack with a layer of HfO₂, less this stack's. In trials with Tc alone, no chain of bonds joined the silica to the hafnia in 8 of 11 cells. The shift of such a cell is that of two separate faces with the oxide between them, and not of a bonded gate stack.", "check_against_measurements": "This method missed its check: for six elements, differences between mean shifts were 0.32 V off, where 0.25 was allowed and predicting no change gives 0.44. That supports a large change's direction, and not its size. The other quantities are unchecked. Measured with Sr alone, in other stacks: the most negative of five caps of unknown dose (Kirsch et al., Applied Physics Letters, 2008), whose shifts were 0.25 to 0.6 V in size (Sivasubramani et al., VLSI Symposium 2007). No measured shift was compared for Tc.", "limits": "There is no silicon channel, gate metal or fixed charge, and the layer was put at the interface by hand. The potentials have no explicit long-range electrostatics. PET-MAD's energies favour large dipoles more than r²SCAN's do, so it probably exaggerates differences between layers. The slab's free faces can set its gap. The melt's height is fixed by an assumed volume for each oxide, which the added thickness mostly repeats.", "note": "This is one small glass. Its step scatters from glass to glass by 0.6 to 1.2 V, depending on the layer, so only the mean of many is a prediction. A state's shares are as the DFT code divides it among the atoms, and another division would give other shares.", "zero_of_the_shifts": "The blank only adds HfO₂ to HfO₂, which should shift nothing, yet its vacuum step lies 0.26 ± 0.05 V from that of the stack with no layer, for an unknown cause. So the zero of these shifts is unsure by about that much, and those from the blank were mostly more negative than the measured ones.", "threshold_shift_of_all_cells_V": {"mean": -0.883, "standard_error": 0.09, "cells": 110, "mean_from_the_stack_with_no_layer": -0.602}, "r2SCAN": {"vacuum_step_hafnia_less_silica_eV": -0.666, "slab_gap_eV": 1.247, "highest_filled_state_shares": {"O": 0.95, "Si": 0.0, "Hf": 0.05, "Sr": 0.0, "Tc": 0.0}, "lowest_empty_state_shares": {"O": 0.49, "Si": 0.0, "Hf": 0.02, "Sr": 0.0, "Tc": 0.49}, "threshold_shift_V": -0.859, "largest_force_left_eV_per_angstrom": 0.099, "dopants": {"Sr": {"effective_coordination_number": 4.7, "oxygen_bond_angstrom": 2.511, "share_of_its_oxygens_on_Si": 0.62, "share_of_its_oxygens_on_Hf": 0.33}, "Tc": {"effective_coordination_number": 4.0, "oxygen_bond_angstrom": 1.728, "share_of_its_oxygens_on_Si": 0.0, "share_of_its_oxygens_on_Hf": 0.5}}, "Si_O_Si_bridges": 42, "oxygens_on_one_Si": 12, "O_O_bonds": 0}, "structure_from_the_learned_potentials": {"cell_angstrom": [10.5, 10.5, 30.0], "elements": "O Si Si O O O Si O O O O Si O Si Si O Si Si O O O Si Si O O O O O O O O O Si O O O Si Si O O O Si O O O O Si O Si O Si O O O O Si O O Si Si O O Si Si O O Si O Si O O O Hf O O Hf O O Hf O O O Hf Hf Hf O O Hf O O Hf O O Hf O O O Hf O O O O O O Hf Hf O O O O O O O O O O O Hf Hf O O O O O O Hf Hf O O Hf O O Hf Hf Hf O O O O Hf O Hf Hf Hf Sr O O Sr O O O O Sr O O O O Tc O Sr Sr O Sr Tc O", "tags": "110111100111101011111011101101111001010000000011000001100111110010010000122122112221122122111222111111122111211212221221112122122211222221111221111111111111111111111", "positions_angstrom": [[1.446, 2.561, 9.661], [1.697, 8.025, 9.424], [0.545, 3.571, 8.887], [1.408, 9.527, 12.723], [0.093, 4.726, 9.985], [8.098, 2.488, 11.716], [5.061, 1.432, 12.098], [4.433, 6.752, 5.3], [5.133, 9.379, 5.796], [4.448, 6.906, 13.792], [4.792, 5.427, 9.546], [10.046, 6.115, 10.559], [8.49, 0.073, 12.838], [8.955, 9.348, 6.937], [3.934, 9.088, 16.65], [5.259, 4.156, 5.356], [2.873, 6.364, 13.38], [4.943, 8.483, 13.731], [2.498, 7.203, 12.051], [5.278, 0.833, 10.577], [7.245, 4.672, 12.93], [8.358, 6.497, 8.191], [2.601, 8.841, 11.937], [5.516, 3.035, 11.959], [3.53, 1.6, 12.453], [4.256, 7.725, 7.738], [8.686, 6.506, 9.759], [9.896, 6.1, 12.133], [6.817, 6.023, 8.114], [2.672, 10.11, 16.504], [8.477, 2.511, 14.846], [5.127, 9.348, 17.743], [6.246, 0.464, 9.352], [9.848, 2.943, 7.913], [9.446, 10.3, 8.151], [6.018, 0.77, 13.226], [4.066, 5.213, 5.734], [9.228, 1.395, 12.09], [5.896, 3.523, 7.767], [5.955, 1.586, 5.841], [10.474, 4.151, 5.624], [6.244, 3.152, 6.221], [1.408, 8.662, 7.974], [2.59, 8.597, 5.733], [10.284, 9.016, 6.011], [8.441, 7.936, 7.511], [7.023, 3.7, 11.69], [9.593, 0.631, 10.657], [6.064, 0.06, 6.455], [7.864, 3.404, 6.034], [1.165, 8.214, 6.441], [2.559, 4.74, 5.287], [1.379, 4.453, 7.79], [7.498, 1.52, 9.04], [7.31, 4.149, 16.623], [1.242, 4.994, 6.238], [0.971, 6.608, 6.27], [2.514, 6.616, 9.308], [7.162, 10.237, 13.775], [8.613, 0.354, 9.408], [7.356, 9.791, 9.773], [6.952, 4.225, 10.136], [9.262, 3.897, 6.698], [3.867, 6.323, 8.527], [2.514, 9.088, 10.323], [5.434, 0.229, 7.955], [4.122, 8.143, 6.14], [0.362, 7.542, 10.21], [6.134, 4.733, 8.828], [9.126, 5.378, 7.34], [7.634, 10.082, 6.298], [3.843, 5.244, 7.333], [1.289, 3.67, 17.37], [5.504, 7.673, 22.896], [5.503, 10.396, 22.703], [1.982, 5.12, 20.49], [9.004, 7.672, 22.895], [7.256, 5.186, 24.658], [9.114, 5.668, 20.504], [8.099, 8.945, 17.445], [9.006, 10.396, 22.704], [0.253, 2.745, 24.708], [9.004, 3.893, 24.285], [9.363, 2.397, 19.97], [8.796, 9.397, 20.731], [3.753, 5.187, 24.658], [9.002, 2.422, 22.895], [1.135, 0.598, 17.387], [3.753, 7.995, 24.71], [7.253, 2.745, 24.713], [0.748, 7.941, 19.419], [0.045, 7.845, 17.016], [7.378, 2.2, 21.146], [9.005, 9.142, 24.286], [0.254, 7.994, 24.709], [0.254, 10.437, 24.66], [4.921, 3.862, 20.041], [1.816, 6.392, 16.498], [2.439, 3.644, 19.156], [3.536, 6.226, 21.057], [0.408, 9.819, 18.72], [7.213, 6.062, 21.117], [0.479, 6.486, 21.069], [0.253, 5.187, 24.658], [2.004, 3.892, 24.284], [6.501, 4.0, 21.032], [9.003, 7.874, 14.829], [4.624, 9.134, 15.16], [7.254, 10.435, 24.66], [3.548, 1.153, 21.096], [1.808, 6.756, 14.523], [9.005, 5.146, 22.7], [5.752, 2.284, 15.502], [2.005, 10.395, 22.703], [5.504, 5.147, 22.702], [5.504, 2.422, 22.897], [0.255, 9.113, 21.098], [5.504, 3.893, 24.285], [7.253, 6.558, 23.184], [10.306, 10.253, 15.848], [9.156, 7.578, 19.674], [8.085, 4.133, 19.654], [2.004, 2.421, 22.895], [7.814, 1.479, 17.414], [3.754, 2.746, 24.711], [3.753, 1.306, 23.186], [3.936, 2.213, 19.494], [7.254, 7.994, 24.712], [2.003, 5.146, 22.702], [2.004, 9.142, 24.286], [0.002, 4.093, 20.442], [10.437, 2.257, 18.244], [0.253, 6.557, 23.184], [5.505, 9.143, 24.286], [0.252, 1.306, 23.185], [2.003, 7.673, 22.893], [3.754, 10.436, 24.661], [2.556, 8.752, 19.927], [3.055, 4.808, 13.121], [1.791, 10.488, 20.57], [0.243, 1.34, 21.061], [7.253, 1.307, 23.186], [3.753, 6.558, 23.184], [6.731, 10.408, 18.508], [1.847, 0.994, 14.006], [0.218, 4.979, 16.366], [8.576, 0.445, 19.569], [4.815, 7.825, 19.872], [7.618, 10.237, 15.293], [2.417, 1.007, 18.842], [6.52, 8.74, 13.381], [6.816, 9.205, 20.104], [9.807, 8.5, 12.446], [4.068, 9.207, 12.557], [2.849, 4.756, 16.553], [1.554, 2.178, 16.138], [3.338, 7.628, 17.006], [9.29, 8.853, 16.203], [10.434, 2.042, 12.881], [9.718, 4.495, 13.921], [2.995, 3.583, 11.024], [5.489, 1.386, 18.682], [5.147, 4.469, 14.317], [7.337, 2.529, 16.118], [1.482, 6.142, 18.708]]}, "structure_after_r2SCAN": {"cell_angstrom": [10.5, 10.5, 30.0], "elements": "O Si Si O O O Si O O O O Si O Si Si O Si Si O O O Si Si O O O O O O O O O Si O O O Si Si O O O Si O O O O Si O Si O Si O O O O Si O O Si Si O O Si Si O O Si O Si O O O Hf O O Hf O O Hf O O O Hf Hf Hf O O Hf O O Hf O O Hf O O O Hf O O O O O O Hf Hf O O O O O O O O O O O Hf Hf O O O O O O Hf Hf O O Hf O O Hf Hf Hf O O O O Hf O Hf Hf Hf Sr O O Sr O O O O Sr O O O O Tc O Sr Sr O Sr Tc O", "tags": "110111100111101011111011101101111001010000000011000001100111110010010000122122112221122122111222111111122111211212221221112122122211222221111221111111111111111111111", "positions_angstrom": [[1.433, 2.564, 9.674], [1.685, 8.037, 9.424], [0.545, 3.571, 8.887], [1.271, 9.632, 12.692], [0.118, 4.743, 9.992], [7.998, 2.47, 11.697], [4.964, 1.586, 12.01], [4.433, 6.752, 5.3], [5.133, 9.379, 5.796], [4.334, 7.066, 13.814], [4.793, 5.427, 9.547], [10.045, 6.127, 10.562], [8.392, 0.14, 12.899], [8.955, 9.348, 6.937], [3.594, 9.391, 16.578], [5.259, 4.156, 5.356], [2.765, 6.494, 13.424], [4.766, 8.657, 13.733], [2.4, 7.303, 12.071], [5.248, 0.953, 10.52], [7.272, 4.729, 12.862], [8.358, 6.497, 8.191], [2.474, 8.941, 11.922], [5.451, 3.183, 11.887], [3.434, 1.753, 12.355], [4.256, 7.725, 7.738], [8.683, 6.505, 9.76], [9.891, 6.131, 12.136], [6.817, 6.023, 8.114], [2.388, 10.466, 16.349], [8.395, 2.574, 14.893], [4.802, 9.643, 17.637], [6.237, 0.51, 9.341], [9.848, 2.943, 7.913], [9.446, 10.3, 8.151], [5.908, 0.931, 13.141], [4.066, 5.213, 5.734], [9.151, 1.417, 12.104], [5.896, 3.523, 7.767], [5.955, 1.586, 5.841], [10.474, 4.151, 5.624], [6.244, 3.152, 6.221], [1.408, 8.662, 7.974], [2.59, 8.597, 5.733], [10.284, 9.016, 6.011], [8.441, 7.936, 7.511], [7.003, 3.741, 11.646], [9.538, 0.615, 10.694], [6.064, 0.06, 6.455], [7.864, 3.404, 6.034], [1.165, 8.214, 6.441], [2.559, 4.74, 5.287], [1.379, 4.453, 7.79], [7.509, 1.532, 9.003], [7.043, 4.416, 16.311], [1.242, 4.994, 6.238], [0.971, 6.608, 6.27], [2.529, 6.635, 9.332], [7.0, 10.416, 13.778], [8.601, 0.359, 9.404], [7.324, 9.824, 9.788], [7.001, 4.244, 10.096], [9.262, 3.897, 6.698], [3.867, 6.323, 8.527], [2.441, 9.15, 10.306], [5.434, 0.229, 7.955], [4.122, 8.143, 6.14], [0.344, 7.551, 10.193], [6.134, 4.733, 8.828], [9.126, 5.378, 7.34], [7.634, 10.082, 6.298], [3.843, 5.244, 7.333], [0.925, 3.906, 17.364], [5.073, 7.963, 22.858], [5.072, 10.686, 22.664], [1.555, 5.392, 20.478], [8.573, 7.963, 22.856], [6.825, 5.477, 24.619], [8.683, 5.928, 20.449], [7.736, 9.165, 17.377], [8.575, 10.686, 22.665], [-0.178, 3.036, 24.669], [8.573, 4.184, 24.246], [8.94, 2.636, 19.903], [8.311, 9.59, 20.764], [3.322, 5.477, 24.619], [8.571, 2.712, 22.856], [0.798, 0.871, 17.306], [3.322, 8.285, 24.671], [6.822, 3.035, 24.675], [0.353, 8.231, 19.42], [-0.343, 8.042, 16.905], [6.97, 2.442, 21.08], [8.574, 9.433, 24.248], [-0.177, 8.285, 24.671], [-0.176, 10.728, 24.622], [4.573, 4.151, 19.924], [1.521, 6.628, 16.526], [2.026, 3.897, 19.181], [3.116, 6.485, 21.008], [0.092, 10.012, 18.531], [6.795, 6.328, 21.074], [0.042, 6.762, 21.043], [-0.178, 5.478, 24.619], [1.573, 4.183, 24.246], [6.09, 4.262, 21.002], [8.625, 8.172, 14.757], [4.309, 9.337, 15.103], [6.823, 10.726, 24.622], [3.124, 1.483, 21.061], [1.692, 6.915, 14.54], [8.574, 5.437, 22.662], [5.58, 2.443, 15.324], [1.574, 10.686, 22.664], [5.073, 5.437, 22.663], [5.073, 2.712, 22.859], [-0.197, 9.458, 20.998], [5.073, 4.184, 24.246], [6.822, 6.848, 23.146], [9.975, 10.476, 15.789], [8.746, 7.841, 19.633], [7.656, 4.382, 19.61], [1.573, 2.712, 22.857], [7.44, 1.863, 17.486], [3.323, 3.036, 24.672], [3.322, 1.597, 23.147], [3.555, 2.489, 19.454], [6.823, 8.285, 24.673], [1.572, 5.437, 22.663], [1.573, 9.433, 24.247], [-0.436, 4.363, 20.35], [10.075, 2.466, 18.183], [-0.178, 6.847, 23.145], [5.074, 9.434, 24.248], [-0.179, 1.597, 23.146], [1.572, 7.964, 22.855], [3.323, 10.727, 24.623], [2.149, 9.054, 19.953], [2.983, 4.939, 13.176], [1.39, 10.808, 20.537], [-0.16, 1.651, 21.007], [6.822, 1.598, 23.148], [3.322, 6.848, 23.145], [6.368, 10.664, 18.487], [1.812, 1.113, 13.997], [-0.082, 5.245, 16.333], [8.222, 0.614, 19.55], [4.342, 8.017, 19.675], [7.334, 10.548, 15.324], [2.063, 1.269, 18.771], [6.349, 8.916, 13.449], [6.357, 9.443, 20.044], [9.674, 8.546, 12.407], [3.942, 9.341, 12.507], [2.529, 5.012, 16.688], [1.183, 2.476, 16.049], [2.947, 7.985, 17.048], [8.95, 9.1, 16.158], [10.339, 2.111, 12.88], [9.692, 4.494, 13.926], [2.883, 3.762, 11.022], [5.101, 1.603, 18.688], [5.214, 4.71, 14.193], [7.122, 2.733, 16.022], [1.114, 6.451, 18.698]]}, "run_times": ["melt and quench of 2 cells with the learned potential PET-MAD, 64 runs (165 atoms): 2,570 to 5,866 s each on 4 vCPUs (AMD EPYC, Intel Xeon).", "r²SCAN relaxation, 127 runs (165 atoms): 171 to 1,228 s each on 16 vCPUs (AMD EPYC, Intel Xeon).", "HSE06 single point, 4 runs (165 atoms): 699 to 2,235 s each on 16 vCPUs (AMD EPYC, Intel Xeon)."]}